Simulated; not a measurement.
{"formula": "CsKSiTe2Se", "space_group": "C2/m", "property": "Bader charges", "method": {"name": "r²SCAN+rVV10, with Bader's analysis of the density", "program": "our DFT code", "known_error": "In our tests on over 100 crystals, our DFT code's and VASP's mean charges of an element differed by 0.01 e in the median, and by about 0.3 e at most, in perchlorates, where our DFT code's match a calculation with all the electrons."}, "notes": ["Sites are numbered by element in the order of the structure's list, and are given only where an element's atoms differ by 0.05 e or more.", "A Bader charge is not an oxidation state: in a salt it's usually smaller, and in an alloy it also counts how the atoms share the space.", "Our own script averages the atoms' charges, and gives any maximum of the density on a bond between two like atoms of a non-metal or metalloid to those atoms.", "The values leave out spin–orbit coupling.", "The remaining notes are on the crystal's structure and ground state.", "Without spin–orbit coupling, a narrow gap in r²SCAN+rVV10 of a compound of Sb, Te, Hg or Tl can be too wide as well as too narrow."], "values": {"mean_charges_e": {"Cs": 0.79, "K": 0.82, "Si": 1.38, "Te": -0.85, "Se": -1.29}, "charges_of_unlike_sites_e": {"Te1": -0.75, "Te2": -0.95}, "mean_basin_volumes_Å3": {"Cs": 41.1, "K": 23.8, "Si": 13.7, "Te": 51.7, "Se": 48.0}}, "structure": {"cell": {"a": 14.433, "b": 7.596, "c": 10.358, "beta": 125.69}, "sites": [["Cs", "4i", 0.179, 0, 0.8047], ["K", "4i", 0.4047, 0, 0.6317], ["Si", "4i", 0.1267, 0, 0.1963], ["Te", "4g", 0, 0.2486, 0], ["Te", "4i", 0.3157, 0, 0.2466], ["Se", "4i", 0.1257, 0, 0.4093]], "relaxed_in": "r²SCAN+rVV10", "starting_structure": "a calculated one from the Open Quantum Materials Database"}, "ground_state": {"method": "r²SCAN+rVV10", "program": "our DFT code", "energy_above_hull_meV_per_atom": 31, "magnetic_order": "none"}, "run_times": {"this_property": ["Our DFT code, r²SCAN+rVV10 single point with Bader charges (12 atoms, 96 k-points): 21 s on 16 vCPUs (Intel Xeon)."]}}